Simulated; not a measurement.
{"formula": "ZnBeS2", "space_group": "P-4m2", "property": "large polarons", "method": {"name": "r²SCAN, by Fröhlich's model and Feynman's solution of it, from the band masses, the Born charges and the vibrations at Γ", "program": "dft", "known_error": "In our tests on six simple semiconductors and halides, the electrons' coupling lay within 20% of the value that follows from measurements in five (listed by Devreese, arXiv:cond-mat/0004497) and was half of it in CuCl (whose measured phonon we took from memory), and holes, edges of d or f bands and compounds of Pb, Bi or Po weren't tested."}, "notes": ["Masses are in electron masses, at the polar phonons' energy from each band edge, and α is the Fröhlich coupling. The model leaves out short-range forces, which can trap a carrier whatever its α.", "Here k is in the reciprocal vectors of the cell that is given.", "The remaining notes are on the crystal's structure and ground state.", "The gap in r²SCAN is typically 20 to 30% too narrow, by our tests."], "values": {"electron_frohlich_coupling": 0.733, "electron_polaron_binding_meV": 41, "electron_polaron_mass_m_e": 0.52, "hole_frohlich_coupling": 0.88, "hole_polaron_binding_meV": 49, "hole_polaron_mass_m_e": 0.76, "mean_longitudinal_polar_phonon_meV": 55}, "structure": {"cell": {"a": 3.608, "c": 5.189}, "sites": [["Zn", "1a", 0, 0, 0], ["Be", "1c", 0.5, 0.5, 0.5], ["S", "2g", 0, 0.5, 0.2772]], "relaxed_in": "r²SCAN", "starting_structure": "a calculated one from the Open Quantum Materials Database"}, "ground_state": {"method": "r²SCAN", "program": "dft", "energy_above_hull_meV_per_atom": 32, "magnetic_order": "none"}, "notes_on_the_results": {"notes": ["ε∞ is 5.21 and ε₀ is 8.01, and 1/ε∞ − 1/ε₀, as a mean over directions, is 0.0673. The longitudinal polar modes that screen most lie between 36 and 75 meV.", "Electrons, at M: the conductivity mass is 0.45, and α uses ⟨√m⟩² = 0.46, over 2 bands. Summed over the polar modes, α is 0.73, and with a mean phonon of 55 meV the length √(ħ/2mω) is 12.2 Å. The polaron is bound by 40.9 meV, and its mass is 0.52. By direction and band, the masses run from about 0.30 to 1.1 or more, so one mass stands for them only roughly. Another valley at a point near k = (0, 0, 0.07), 0.12 eV further from the gap, is left out.", "Holes, at Γ: the conductivity mass is 0.65, and α uses ⟨√m⟩² = 0.67, over 2 bands. Summed over the polar modes, α is 0.88, and with a mean phonon of 55 meV the length √(ħ/2mω) is 10.2 Å. The polaron is bound by 49.2 meV, and its mass is 0.76. By direction and band, the masses run from about 0.22 to 2.8 or more, so one mass stands for them only roughly."]}, "run_times": {"this_property": ["r²SCAN DFPT Γ-point phonons, permittivity and Born charges with their ground state (4 atoms, 150 k-points, further k-points of its own for the field's response): 21 s on 4 vCPUs (Intel Xeon).", "r²SCAN single point with band energies, 4 runs (4 atoms, 150 k-points): from 3 s (bands at 6 k-points) to 5 s (bands at 49 k-points) on 4 vCPUs (Intel Xeon), summing to 17 s.", "Together these used 2.5 vCPU-minutes."]}}